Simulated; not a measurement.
{"formula": "Bi2MnInO6", "space_group": "P1", "property": "spontaneous polarisation and its reversal", "method": {"name": "r²SCAN+U (U = 1.7 eV on Mn), by the Berry phase along a path from a relaxed non-polar structure, at 0 K", "program": "The DFT code, with our own scripts for that structure, the path, the branch and the barrier", "known_error": "In our tests on 22 ferroelectric phases, the polarisation at 0 K was typically 28% from the one measured at finite temperature and usually too high, by half or more in all five with barriers under 5 meV per atom. At worst it was 6.6 times the measured one in SrBi₂Ta₂O₉ and 3.5 times in Sn₂P₂S₆, or 1.9 and 2.3 times other published values, which we took up only after seeing those misses. No measurement tests the barrier or the field."}, "notes": ["The polarisation is the change from the reference, a non-polar structure halfway to the reversed crystal, on the one branch that the Berry phase follows over 10 points of a path from there to the crystal, which are interpolated and not relaxed. It is the charge that this route carries, and one that moves other atoms, or turns whole molecules, can give another size or the opposite sign.", "The components add as vectors along the cell's oblique axes, and so aren't projections.", "The shifts of the crystal's sites run from the reference to the crystal, and are measured from the mean of the O atoms.", "References were sought only in the crystal's primitive cell. An antipolar order that needs a larger cell wasn't tried, and could lie far lower, even below the crystal.", "Where a cation has a lone pair, as Pb, Bi and Sn can, r²SCAN can greatly overstate the polar distortion, as it did in PbTiO₃ and Sn₂P₂S₆.", "Spin–orbit coupling, which the path leaves out, may narrow the gap along it, and if it closes the gap the polarisation doesn't hold.", "The remaining notes are on the crystal's structure and ground state.", "In our tests on oxides, the gap in r²SCAN with a U missed measured ones by 0.5 eV on average, and was about as often too wide as too narrow.", "r²SCAN+U can choose the wrong magnetic order, or give one to a crystal that really has none."], "caution": "Some of these results are doubtful; see the notes after them.", "values": {"spontaneous_polarisation_μC_per_cm2": 96.3, "switching_barrier_upper_bound_meV_per_atom": 133, "polar_well_depth_upper_bound_meV_per_atom": null, "ideal_switching_field_upper_bound_MV_per_cm": null, "its_components_along_the_axes_μC_per_cm2": {"a": 33.8, "b": 111, "c": 92.8}, "quanta_between_branches_μC_per_cm2": {"a": 64.7, "b": 66.7, "c": 68.7}, "shifts_along_the_polarisation_Å": {"Bi1": 0.25, "Bi2": 1.21, "Mn": 0.22, "In": 0.32, "O1": 0.22, "O2": -0.14, "O3": 0.16, "O4": -0.32, "O5": 0.23, "O6": -0.15}, "reference_band_gap_eV": 1.17, "reference_energy_above_the_crystal_meV_per_atom": null, "reference_structure": {"space_group": "P-1", "cell": {"a": 5.497, "b": 5.784, "c": 5.809, "alpha": 118.51, "beta": 117.21, "gamma": 90.25}, "sites": [["Bi", "2i", 0.2869, 0.8555, 0.5723], ["Mn", "1a", 0, 0, 0], ["In", "1e", 0.5, 0.5, 0], ["O", "2i", 0.1465, 0.2025, 0.8788], ["O", "2i", 0.2924, 0.8166, 0.9843], ["O", "2i", 0.3401, 0.2167, 0.5219]]}}, "structure": {"cell": {"a": 5.511, "b": 5.68, "c": 5.847, "alpha": 118.57, "beta": 117.42, "gamma": 90.43}, "sites": [["Bi", "1a", 0, 0, 0], ["Bi", "1a", 0.4708, 0.4914, 0.9851], ["Mn", "1a", 0.708, 0.1394, 0.4136], ["In", "1a", 0.2056, 0.6583, 0.4309], ["O", "1a", 0.0424, 0.361, 0.9228], ["O", "1a", 0.3578, 0.8287, 0.894], ["O", "1a", 0.406, 0.3108, 0.4162], ["O", "1a", 0.5376, 0.8396, 0.4228], ["O", "1a", 0.8498, 0.3439, 0.2939], ["O", "1a", 0.9286, 0.8873, 0.3075]], "relaxed_in": "r²SCAN+U (U = 1.7 eV on Mn)", "starting_structure": "a calculated one from the Alexandria database"}, "ground_state": {"method": "r²SCAN+U", "program": "dft", "energy_above_hull_meV_per_atom": 49, "magnetic_order": "ferromagnetic"}, "notes_on_the_results": {"notes": ["Relaxed with its symmetry held, the reference came out 25.7 meV per atom above the crystal. It is given with its own axes, origin and order of sites.", "The path has a hump, 43% of the way from the crystal to the reference. It may be far smaller or absent on a better path, and another route could be easier. Without the hump, the barrier would be the reference's own height.", "The ideal field, which is too unsure to be given as a value, came out as at most 54.2 MV/cm, from the path's steepest slope of the energy against the polarisation, with the whole crystal turning over at once. Real crystals switch at far lower fields, by moving the walls between domains, if they don't break down first.", "The path has a gap at every point that was calculated.", "With a U this crystal's electrons have several states, which weren't searched again in the reference. That could therefore lie lower, so its energy, the well's depth and the field aren't given as values. Where a reference slides back into the crystal, it is relaxed again from a symmetric filling of the orbitals, which can leave it tens of meV per atom too high.", "The remaining notes are on the crystal's structure and ground state.", "The gap depends on the magnetic order: on the k-points of the final runs in r²SCAN+U, an order with opposed spins at +2.1 meV per Mn has a gap about 0.3 eV wider than the given order's."]}, "run_times": {"this_property": ["r²SCAN+U relaxation (10 atoms, 4×4×4 k-mesh, spin-polarised, 10 steps): 37 s on 16 vCPUs (Intel Xeon).", "r²SCAN+U single point (10 atoms, 7×7×7 k-mesh, spin-polarised): 22 s on 16 vCPUs (Intel Xeon).", "r²SCAN+U single point with band energies, 2 runs (10 atoms, 7×7×7 k-mesh, spin-polarised): 28 s (bands at 23 k-points) and 29 s (bands at 248 k-points) on 16 vCPUs (Intel Xeon).", "r²SCAN+U single point with Berry-phase polarisation, 11 runs (10 atoms, 294 k-points, spin-polarised): 28 to 50 s each on 16 vCPUs (Intel Xeon), summing to 6.8 min.", "Together these used 2.3 vCPU-hours."]}}